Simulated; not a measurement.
{"formula": "Ba2P7Br", "space_group": "P2_1/m", "property": "band gap under pressure", "method": {"name": "r²SCAN+rVV10, from cells of slightly less and more volume with the shape and atoms relaxed, at 0 K", "program": "dft", "known_error": "In our tests of r²SCAN on nine mostly stiff crystals without moments, the gap's dE/d ln V was on average 1.0 eV from the measured one and its dE/dP 7 meV per GPa, though a soft crystal's error per GPa can be many times that."}, "notes": ["The remaining notes are on the crystal's structure and ground state.", "The gap in r²SCAN+rVV10 is typically 20 to 30% too narrow, by our tests."], "values": {"gap_slope_with_pressure_meV_per_GPa": -109, "gap_slope_with_log_volume_eV": 3.79, "least_direct_gap_slope_with_log_volume_eV": 3.29, "hydrostatic_bulk_modulus_GPa": 34.6}, "structure": {"cell": {"a": 6.323, "b": 6.851, "c": 11.892, "beta": 95.88}, "sites": [["Ba", "2e", 0.0666, 0.25, 0.352], ["Ba", "2e", 0.2869, 0.25, 0.9543], ["P", "2e", 0.4921, 0.25, 0.551], ["P", "2e", 0.8313, 0.25, 0.5929], ["P", "2e", 0.8328, 0.25, 0.7767], ["P", "4f", 0.3588, 0.079, 0.687], ["P", "4f", 0.3735, 0.5045, 0.1961], ["Br", "2e", 0.8459, 0.25, 0.0853]], "relaxed_in": "r²SCAN+rVV10", "starting_structure": "a calculated one from the Materials Project"}, "ground_state": {"method": "r²SCAN+rVV10", "program": "dft", "energy_above_hull_meV_per_atom": 0, "band_gap_eV": 1.71, "magnetic_order": "none"}, "notes_on_the_results": {"notes": ["With 2% less and more volume (steps of 0.02 in ln V), and the shape and atoms relaxed, the pressure changes by +0.73 and −0.66 GPa, which is a bulk modulus of 34.6 GPa. Each 1% of volume changes a by 0.32%, b by 0.39% and c by 0.28%, and the angles too.", "The r²SCAN+rVV10 gap changes by −77 meV when squeezed and by +74 meV when stretched, so dE/d ln V is 3.79 eV and dE/dP is −109.5 meV per GPa.", "The least direct gap changes by −67 meV when squeezed and by +65 meV when stretched, so its dE/d ln V is 3.29 eV and its dE/dP is −95.0 meV per GPa."]}, "run_times": {"this_property": ["r²SCAN+rVV10 relaxation in a fixed cell, 7 runs (20 atoms, 80 k-points): from 14 s (1 step) to 45 s (7 steps) on 16 vCPUs (AMD EPYC), summing to 3.1 min.", "r²SCAN+rVV10 single point with band energies, 3 runs (20 atoms, 24 k-points): from 10 s (bands at 33 k-points) to 15 s (bands at 46 k-points) on 16 vCPUs (AMD EPYC), summing to 39 s.", "Together these used 61 vCPU-minutes."]}}